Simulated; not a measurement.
{"formula": "In3AlAs4", "space_group": "P-43m", "property": "barrier to an ion's migration", "of": {"ion": "Al", "charge": 3, "mechanism": "interstitial", "path": "the easiest"}, "method": {"name": "r²SCAN+rVV10 in a supercell, on paths from nudged elastic bands in the learned potential PET-MAD", "program": "The DFT code, with UPET 0.3.1 and ASE 3.30 for the paths", "known_error": "For insulators' own interstitials we have compared only four barriers with measurements, and plain r²SCAN was 0.2 to 0.4 eV too low for F in three fluorites, and 0.06 for Ag in AgBr; the highest of those barriers is about 1.0 eV."}, "notes": ["The barrier is the least energy, above the lowest form of one isolated interstitial, at which the hops that were found join into an endless path. The energy to make the interstitial, its binding to other defects, and zero-point motion are left out.", "The supercell has 64 atoms and repeats every 11.9 Å, with the crystal's lattice held. The interstitial is made by adding Al³⁺, against a uniform background charge, so no polaron goes with it. A real interstitial may take a lower charge than that.", "The potential's own values and the hops' lengths come from structures that the learned potential PET-MAD relaxed and DFT didn't. The potential was trained on r²SCAN, and has no notion of charge.", "The search follows a limited number of forms and hops, and can miss a lower path.", "Fixed settings of the search for hops, unless a run says otherwise: BFGS relaxes the defect's forms to 0.015 eV/Å or for 150 steps, whichever comes first. A band starts with 5 to 9 images between its ends, and has springs of 1 eV/Å² and the improved tangent. FIRE moves it to 0.3 eV/Å or for 25 steps, and then, with its top image climbing and looser limits for the others, to 0.04 eV/Å or for 80 steps. A band that passes a resting place is split there. A top image that hasn't settled is then moved on its own, by BFGS. A hop is given up if its ends relax to other places, if over 0.12 eV/Å is left on its top image, or if an atom jumps over 2.2 Å between images. In a larger cell BFGS relaxes each form and saddle to 0.01 eV/Å or for 110 steps, with a saddle kept from moving along its band. Any band still running 120 minutes into the search is stopped, and so is any relaxation at 180 minutes.", "Fixed settings of DFT's correction of a hop: it takes up to 10 quasi-Newton steps, which start from the potential's force constants and move no atom over 0.2 Å. They end once the next is predicted to change the energy by under 0.02 eV, or 0.06 after the last that is allowed, and that change is added. A saddle whose first forces reach 0.15 eV/Å (rms) is also tested by a step off it, if any step is left."], "caution": "Some of these results are doubtful; see the notes after them.", "structure": {"cell": {"a": 5.972}, "sites": [["In", "3c", 0, 0.5, 0.5], ["Al", "1a", 0, 0, 0], ["As", "4e", 0.2391, 0.2391, 0.2391]], "relaxed_in": "r²SCAN+rVV10", "starting_structure": "an ordered model of a disordered alloy, made by putting other elements into a structure from the Materials Project or the Crystallography Open Database and relaxing it with the learned potential PET-OMat"}, "values": {"barrier_eV": 1.22, "path_crosses_the_crystal": "in all three directions", "hops_calculated_in_DFT": [{"between": "form C and form C", "length_Å": 0.81, "direction": "along ⟨110⟩", "saddle_above_the_lowest_form_eV": 1.21}, {"between": "form A and form C", "length_Å": 2.09, "direction": "along ⟨111⟩", "saddle_above_the_lowest_form_eV": 1.22}], "energy_above_the_lowest_form_eV": {"form A": 0.0, "form C": 1.2}, "neighbours_of_the_moving_ion": {"at_the_limiting_saddle": "4 As at 2.62 to 2.92 Å, 1 Al at 2.72 Å and 3 In at 2.87 to 3.03 Å", "nearest_other_atom_there": "As at 3.32 Å", "nearest_As_there_had_they_not_moved": "2.69 to 3.05 Å"}, "by_the_learned_potential_alone": {"barrier_without_size_correction_eV": 0.97, "energies_along_the_limiting_hop_without_size_correction_eV": [0.0, 0.12, 0.49, 0.83, 0.97, 0.87, 0.75], "limiting_hop_bows_by_Å": 0.0}}, "ground_state": {"method": "r²SCAN+rVV10", "program": "dft", "energy_above_hull_meV_per_atom": 8, "magnetic_order": "none"}, "notes_on_the_results": {"notes": ["As the potential relaxes it in this supercell, without DFT, the interstitial can rest in several forms. Form A is at (0.00, 0.00, 0.50), with 4 As at 2.52 Å, 2 Al at 3.07 Å and 4 In at 3.16 Å. Form B, which is 0.56 eV higher, is at (0.50, 0.50, 0.50), with 4 As at 2.63 Å and 6 In at 3.14 Å. Form C, which is 0.76 eV higher, is at (0.20, 0.20, 0.70), with 3 As at 2.64 to 2.68 Å, 1 Al at 2.69 Å and 3 In at 2.78 to 2.87 Å.", "The barrier isn't corrected for the strain between the defect and its periodic copies, which is often worth 0.1 eV. The potential's correction, from a cell of 256 atoms (20.7 Å), wasn't applied, since the potential is too far from r²SCAN+rVV10 here.", "On the potential's interstitial and saddle, r²SCAN+rVV10 found forces of 0.16 eV/Å (rms). Relaxing them in r²SCAN+rVV10 moved atoms by up to 0.85 Å. That took 1 step for the interstitial and 7 steps for the saddle.", "In the supercell the potential has 0.97 eV for the saddle that limits its own easiest path, and on the same structures, with no atom moved, a second potential, PET-OMat, has 0.89 eV.", "The remaining notes are on the crystal's structure and ground state.", "At its size, the gap in r²SCAN+rVV10 is typically 20 to 40% too narrow, by our tests, and can be under half the real one."]}, "run_times": {"this_property": ["The learned potential PET-MAD, relaxations and nudged elastic bands for an interstitial's hops (65 atoms, at least 3 paths, minima and saddles relaxed again with 257 atoms): 3.0 min on 16 vCPUs (Intel Xeon).", "The learned potential PET-MAD, finite-difference Hessian to precondition DFT's steps, 4 runs (65 atoms): 42 to 57 s each on 4 vCPUs (Intel Xeon), summing to 3.2 min.", "r²SCAN+rVV10 single point, 2 runs (65 atoms, 4 k-points, charged cell): 58 to 62 s each on 4 vCPUs (AMD EPYC).", "r²SCAN+rVV10 single point, 15 runs (65 atoms, 4 k-points, charged cell): 12 to 24 s each on 16 vCPUs (AMD EPYC), summing to 4.7 min.", "Together these used 2.4 vCPU-hours."]}}